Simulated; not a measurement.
{"formula": "TlAgTe2", "space_group": "I-4m2", "property": "relaxed structure and ground state", "method": {"name": "r²SCAN+D4", "program": "dft", "in_general": "The crystal is relaxed with density functional theory in a plane-wave PAW code, using r²SCAN+D4, with spin. That is r²SCAN, a meta-GGA functional, with the D4 correction for dispersion forces. DFT starts from a learned potential's guess (PET-MAD or PET-OMat) where that lies near the starting structure, and from the starting structure too where the guess goes far. A few collinear magnetic orders are tried wherever a moment survives, and the relaxation keeps the starting symmetry unless such an order lowers it. All this is at 0 K, for perfectly ordered crystals, without zero-point energy, spin–orbit coupling or a Hubbard U. D4 adds an attraction between pairs of atoms, whose strength goes by their elements, their numbers of neighbours and their estimated charges, and a term for triples. For many elements the pairs' strength can change abruptly with the number of neighbours, which put steps of up to 40 meV per atom in the energies of their measured crystals as we scaled the cells. Such steps turned up with Be, Na, Mg, K, Ca, Cr, Mn, Fe, Co, Ni, Rb, Sr, Tc, Ru, Pd, In, Sn, Cs, Ba, Eu, Re, Os, Tl and Pb, though seldom with some of them. Smaller ones, of up to about 7 meV per atom, also turned up with some of the other elements, most often Mo and W."}, "notes": ["The dispersion term of r²SCAN+D4 can change abruptly with an atom's number of neighbours. As we scaled measured crystals' cells, this put steps of up to 13 meV per atom in the energies of some with Tl. We didn't check this crystal or its elements' references for such a step. One could make its cell and energy wrong."], "caution": "Some of these results are doubtful; see the notes after them.", "values": {"volume_Å3_per_atom": 29.35, "density_g_per_cm3": 8.03, "formation_energy_eV_per_atom": -0.041, "band_gap_eV": 0.0, "magnetic_order": "none"}, "structure": {"cell": {"a": 3.535, "c": 18.787}, "sites": [["Tl", "2a", 0, 0, 0], ["Ag", "2c", 0, 0.5, 0.25], ["Te", "4e", 0, 0, 0.3651]], "relaxed_in": "r²SCAN+D4", "starting_structure": "a calculated one from the Materials Project", "before_relaxation": {"space_group": "I-4m2", "cell": {"a": 3.569, "c": 19.01}, "sites": [["Tl", "2a", 0, 0, 0], ["Ag", "2c", 0, 0.5, 0.25], ["Te", "4e", 0, 0, 0.3653]]}}, "notes_on_the_results": {"notes": ["Relaxed TlAgTe₂: space group I-4m2, 4 atoms in the primitive cell, 29.35 Å³ per atom, 8.03 g/cm³", "Neighbours: Tl has 4 Tl at 3.54 Å and 8 Te at 3.56 Å. Ag has 4 Te at 2.79 Å and 4 Ag at 3.54 Å. Te has 2 Ag at 2.79 Å (79° apart) and 4 Tl at 3.56 Å.", "Formation energy: −0.041 eV per atom, from hcp Tl (space group P6_3/mmc), fcc Ag (space group Fm-3m) and trigonal Te (space group P3_121).", "Magnetism: no moments. No lower state came from starting with parallel spins.", "Band gap (r²SCAN+D4): none, so it is a metal. The density of states at the Fermi level, averaged over about 0.1 eV, is 0.35 per eV per atom."], "on_the_method": {"caveats": ["This structure dates from 1964 and is doubtful: its published cell changes greatly when it is relaxed."]}}, "run_times": {"this_calculation": ["The learned potential PET-MAD, first guess at the structure, which DFT may not use (4 atoms): 10 s on 4 vCPUs (AMD EPYC).", "r²SCAN+D4 single point, 4 runs (4 atoms): from 6 s (288 k-points, light settings) to 21 s (100 k-points, spin-polarised) on 4 vCPUs, summing to 53 s.", "r²SCAN+D4 relaxation (4 atoms, 324 k-points, 6 steps): 33 s on 4 vCPUs (AMD EPYC).", "r²SCAN+D4 relaxation (4 atoms, 2,048 k-points, 5 steps): 51 s on 16 vCPUs (Intel Xeon).", "r²SCAN+D4 single point with band energies (4 atoms, 512 k-points, bands at 198 k-points): 29 s on 4 vCPUs (Intel Xeon).", "Together these used 22 vCPU-minutes."]}}